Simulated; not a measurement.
{"formula": "Ba4SrZn5", "space_group": "P4/mmm", "property": "relaxed structure and formation energy", "method": {"name": "r²SCAN", "program": "dft", "known_error": "On alloys and other crystals with few anions or none in our tests, it missed measured formation enthalpies by 0.05 eV per atom and volumes by 1.5% on average. Its competing phases and elements may have used any of our builds. Put on one zero, their energies agreed within 0.13 meV per atom in nine of ten, but about one magnetic run in fifty ended in another state."}, "notes": ["A learned potential took the relaxation's first steps, and DFT finished it. No distortion of lower symmetry was looked for, except any that an order of spins or orbitals brings, so the crystal may be unstable against one.", "The hull is built from a list of measured and predicted phases of these elements, in the same method. Most of those were relaxed by a learned potential and then loosely by DFT, which in a few left the potential's cell as it was.", "The states at the Fermi level are averaged over about 0.1 eV.", "A label such as Ba1 counts that element's sites, in the structure's order.", "The formation energy is relative to bcc Ba, fcc Sr (ferromagnetic in r²SCAN, unlike the real metal; the moments lower that metal by about 8 meV per Sr atom) and hcp Zn.", "Our list of phases has no other structure of this formula, so none was compared."], "structure": {"cell": {"a": 4.041, "c": 20.205}, "sites": [["Ba", "2g", 0, 0, 0.195], ["Ba", "2g", 0, 0, 0.3983], ["Sr", "1a", 0, 0, 0], ["Zn", "1d", 0.5, 0.5, 0.5], ["Zn", "2h", 0.5, 0.5, 0.0898], ["Zn", "2h", 0.5, 0.5, 0.2973]], "relaxed_in": "r²SCAN", "before_relaxation": {"source": "a calculated one from the Alexandria database", "space_group": "P4/mmm", "cell": {"a": 4.066, "c": 20.387}, "sites": [["Ba", "2g", 0, 0, 0.1942], ["Ba", "2g", 0, 0, 0.3983], ["Sr", "1a", 0, 0, 0], ["Zn", "1d", 0.5, 0.5, 0.5], ["Zn", "2h", 0.5, 0.5, 0.0915], ["Zn", "2h", 0.5, 0.5, 0.2963]]}}, "values": {"formation_energy_eV_per_atom": -0.157, "energy_above_hull_meV_per_atom": 37, "cohesive_energy_eV_per_atom": 1.89, "band_gap_eV": 0.0, "states_at_fermi_level_per_eV_per_atom": 0.7, "unenhanced_sommerfeld_coefficient_mJ_per_K2_per_mol_of_atoms": 1.66, "density_g_per_cm3": 4.85, "volume_Å3_per_atom": 33.0, "magnetic_order": "none", "dimensions_of_bonding": 3, "is_polar": false, "nearest_neighbours_Å": {"Sr–Zn": 3.39, "Ba–Zn": 3.51}, "neighbours": {"Ba1": "8 Zn (4 at 3.53 and 4 at 3.56 Å), 1 Sr at 3.94 Å and 5 Ba (4 at 4.04 and 1 at 4.11 Å)", "Ba2": "8 Zn (4 at 3.51 and 4 at 3.52 Å) and 6 Ba (4 at 4.04 and 2 at 4.11 Å)", "Sr": "8 Zn at 3.39 Å and 2 Ba at 3.94 Å", "Zn1": "8 Ba at 3.52 Å", "Zn2": "4 Sr at 3.39 Å and 4 Ba at 3.56 Å", "Zn3": "8 Ba (4 at 3.51 and 4 at 3.53 Å)"}, "shortest_distances_of_other_pairs_Å": {"Zn–Zn": 3.63}, "lowest_mixture_of_other_formulas": [{"formula": "Ba2Zn", "space_group": "I4/mmm", "share_of_atoms": 0.45, "formation_energy_eV_per_atom": -0.149, "structure_is_from": "the Materials Project"}, {"formula": "SrZn2", "space_group": "Imma", "share_of_atoms": 0.3, "formation_energy_eV_per_atom": -0.246, "structure_is_from": "the Materials Project"}, {"formula": "Ba2Zn3", "space_group": "Immm", "share_of_atoms": 0.25, "formation_energy_eV_per_atom": -0.215, "structure_is_from": "Alexandria"}], "energy_above_that_mixture_meV_per_atom": 37}, "notes_on_the_results": {"notes": ["The relaxed crystal is itself among the listed phases, one from Alexandria.", "No lower state came from starting with parallel or opposed spins."]}, "run_times": {"relaxation_and_ground_state": ["The learned potential PET-MAD, first guess at the structure, which DFT may not use (10 atoms): 13 s on 4 vCPUs (AMD EPYC).", "r²SCAN single point, 11 runs (10 atoms): from 10 s (98 k-points, light settings) to 26 s (98 k-points, spin-polarised, light settings) on 4 vCPUs (AMD EPYC), summing to 3.5 min.", "r²SCAN single point, 2 runs (20 atoms, spin-polarised, light settings): 8 s (49 k-points) and 12 s (50 k-points) on 16 vCPUs (AMD EPYC).", "r²SCAN relaxation (10 atoms, 128 k-points, 4 steps): 9 s on 16 vCPUs (AMD EPYC).", "r²SCAN single point with band energies (10 atoms, 128 k-points, bands at 96 k-points): 13 s on 16 vCPUs (AMD EPYC).", "Together these used 26 vCPU-minutes."]}}